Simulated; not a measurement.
{"series": "Loss of NCMe from Zn(NCMe)Z2 as a neutral molecule, in the gas", "what_changes": "the ligand Z, which stays", "about": "These values are gathered from the members' own records, and the series may have further members that aren't given here. A pair of members is compared in the methods that have both. The methods disagree on it if two put it in opposite orders, each by more than any stated margin, and it's otherwise too close to tell if one is within that margin. Signs are counted likewise. A percentage is null where the mean size is within the margin. Agreement between methods doesn't show that they're right.", "quantities": [{"quantity": "the reaction's enthalpy at 298 K, in kJ/mol", "methods_and_checks": ["Single points, in Gaussian bases, on PBE0-D3(BJ) structures, with shared vibrational and spin–orbit terms. CCSD(T) is in a triple-zeta basis, with MP2's correction to quadruple zeta. A member may never have been made. The check that follows covers only the members that are marked as within it. On 25 measured binding enthalpies of neutral ligands (mostly CO on transition metals, and amines and ethers on group 13), ωB97M-V is off by a mean of 13 kJ/mol (12%), and misses the marks that were set beforehand."], "members": [{"member": "ZnMe2(NCMe) (Z = Me)", "note": "In the lowest form found, NCMe is only loosely held, over 1.3 times the sum of the covalent radii from the centre.", "ωB97M-V": 13.7, "PBE0-D3(BJ)": 13.1, "r²SCAN-D4": 14.9, "ωB97M(2)": 14.0, "CCSD(T)": 15.0}, {"member": "ZnEt2(NCMe) (Z = Et)", "note": "In the lowest form found, NCMe is only loosely held, over 1.3 times the sum of the covalent radii from the centre.", "ωB97M-V": 19.1, "PBE0-D3(BJ)": 17.5, "r²SCAN-D4": 18.4, "ωB97M(2)": 19.2, "CCSD(T)": 20.1}, {"member": "ZnCl2(NCMe) (Z = Cl)", "ωB97M-V": 56.5, "PBE0-D3(BJ)": 57.6, "r²SCAN-D4": 60.7, "ωB97M(2)": 58.7, "CCSD(T)": 61.9}, {"member": "Zn(acac)2(NCMe) (Z = acac, acetylacetonato)", "note": "In the lowest form found, NCMe is only loosely held, over 1.3 times the sum of the covalent radii from the centre.", "ωB97M-V": 21.9, "PBE0-D3(BJ)": 22.7, "r²SCAN-D4": 21.2, "ωB97M(2)": 21.3, "CCSD(T)": 23.3}], "agreement": {"margin": 4.0, "all methods": {"on_each_member's_sign": {"agree": 4, "disagree": 0}, "on_each_pair's_order": {"agree": 4, "disagree": 0, "too_close_to_tell": 2}}, "PBE0-D3(BJ) against ωB97M-V": {"on_each_member's_sign": {"agree": 4, "disagree": 0}, "on_each_pair's_order": {"agree": 5, "disagree": 0, "too_close_to_tell": 1}, "mean_difference": -0.075, "mean_absolute_difference_as_percent_of_the_mean_size": 3.7, "mean_absolute_difference_in_changes_between_members_as_percent_of_their_mean_size": 7.2}, "r²SCAN-D4 against ωB97M-V": {"on_each_member's_sign": {"agree": 4, "disagree": 0}, "on_each_pair's_order": {"agree": 4, "disagree": 0, "too_close_to_tell": 2}, "mean_difference": 1.0, "mean_absolute_difference_as_percent_of_the_mean_size": 6.1, "mean_absolute_difference_in_changes_between_members_as_percent_of_their_mean_size": 12.7}, "ωB97M(2) against ωB97M-V": {"on_each_member's_sign": {"agree": 4, "disagree": 0}, "on_each_pair's_order": {"agree": 5, "disagree": 0, "too_close_to_tell": 1}, "mean_difference": 0.5, "mean_absolute_difference_as_percent_of_the_mean_size": 2.9, "mean_absolute_difference_in_changes_between_members_as_percent_of_their_mean_size": 6.6}, "CCSD(T) against ωB97M-V": {"on_each_member's_sign": {"agree": 4, "disagree": 0}, "on_each_pair's_order": {"agree": 5, "disagree": 0, "too_close_to_tell": 1}, "mean_difference": 2.28, "mean_absolute_difference_as_percent_of_the_mean_size": 8.2, "mean_absolute_difference_in_changes_between_members_as_percent_of_their_mean_size": 10.1}}}]}